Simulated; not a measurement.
{"formula": "Ta5Ni4P4", "space_group": "I4/m", "property": "surface energy and work function", "of": {"face": "(1 0 0)", "termination": "half a plane of Ta, with P at 0.54 Å beneath it as cut"}, "method": {"name": "r²SCAN on a slab", "program": "dft", "known_error": "In our r²SCAN tests, work functions were 0.2 eV too low on average and up to 0.7 (37 faces of 16 crystals), and five elements' mean surface energies within 21% of measurement; compounds' are untested."}, "notes": ["The slab has no spin, so any moment that Ni would take up at the face is left out.", "The surface stress is rough: in our test on one face of a metal, it went from 0.8 to 1.9 N/m with the mesh and the thickness.", "The cut leaves half of one plane on each side, and a face that ends in a whole plane can have very different values.", "The cut breaks 17.3 Ni–Ni (2.63 to 2.78 Å), 17.3 Ta–P (2.62 Å), 17.3 Ta–Ta (2.91 to 3.29 Å), 5.8 Ni–P (2.23 Å) and 5.8 Ta–Ni (2.89 Å) bonds per nm², for the two new faces together.", "The slab is bare and stoichiometric. A learned potential (PET-OMat) chose its cut and starting positions, from which r²SCAN relaxed it. A reconstruction may have been missed, and no other thickness was tried.", "The values leave out spin–orbit coupling."], "values": {"surface_energy_J_per_m2": 2.65, "work_function_eV": 4.42, "tensile_surface_stress_averaged_over_directions_N_per_m": 2.2, "outer_atoms_move_out_from_slab_middle_A": {"Ta": -0.2}}, "structure": {"cell": {"a": 9.891, "c": 3.502}, "sites": [["Ta", "2a", 0, 0, 0], ["Ta", "8h", 0.3052, 0.3685, 0], ["Ni", "8h", 0.1107, 0.5866, 0], ["P", "8h", 0.0549, 0.2596, 0]], "relaxed_in": "r²SCAN", "starting_structure": "a calculated one from the Materials Project", "slab": {"atoms": 78, "thickness_A": 14.8, "surface_cell": {"a": 3.5, "b": 19.78, "gamma": 90.0}}}, "ground_state": {"method": "r²SCAN", "program": "dft", "energy_above_hull_meV_per_atom": 0, "magnetic_order": "none"}, "notes_on_the_results": {"notes": ["Another cut of this face gives 2.49 J/m²."]}, "run_times": {"this_property": ["The learned potential PET-OMat, first guess at the structure, which DFT may not use (13 atoms): 11 s on 4 vCPUs (Intel Xeon).", "The learned potential PET-OMat, screening and relaxations of candidate slabs, 4 runs (at most 112 atoms): from 28 s (1 face) to 5.4 min (15 faces) on 16 vCPUs, summing to 7.4 min.", "r²SCAN relaxation in a fixed cell (26 atoms, 55 k-points, cell with vacuum, 5 steps): 2.9 min on 4 vCPUs (Intel Xeon Platinum 8488C).", "r²SCAN relaxation in a fixed cell (78 atoms, 16 k-points, cell with vacuum, 6 steps): 72 s on 16 vCPUs (AMD EPYC).", "r²SCAN relaxation in a fixed cell (39 atoms, 44 k-points, cell with vacuum, 6 steps): 4 s on one H100 GPU.", "r²SCAN single point, 5 runs: from 92 s (13 atoms, 1,280 k-points) to 11 min (78 atoms, 36 k-points, cell with vacuum) on 4 vCPUs, summing to 19 min.", "r²SCAN single point (13 atoms, 1,368 k-points): 60 s on 16 vCPUs (AMD EPYC).", "r²SCAN relaxation in a fixed cell (78 atoms, 22 k-points, cell with vacuum, 5 steps): 1.9 min on 16 vCPUs (AMD EPYC).", "r²SCAN single point, 2 runs: 90 s (78 atoms, 48 k-points, cell with vacuum) and 91 s (26 atoms, 672 k-points) on 16 vCPUs (AMD EPYC).", "Together these used 5.4 vCPU-hours and 4 s of an H100.", "These runs were for 4 cuts of its faces together."]}}